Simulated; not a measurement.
{"formula": "Zn2AlO2N", "space_group": "Cmc2_1", "property": "Raman spectrum", "method": {"name": "harmonic modes at Γ, from force constants, Born charges and Raman tensors by perturbation theory in r²SCAN, with Placzek's formula for a powder's areas at 532 nm and 300 K, off resonance", "program": "The DFT code, with our own scripts for the modes, their symmetries and their areas", "known_error": "In our tests on 40 insulators, half of 110 measured Raman lines were met within 1.4%, and nine in ten within 7%; the line of largest area was the one that is measured strongest in 8 of 10 crystals (whose spectra we took from memory), and no efficiency was set against a measured one."}, "notes": ["Strongest means of largest area. Widths aren't calculated, and a narrow line may stand taller.", "Only a few kinds of bond are examined in naming a mode's motion, so it may also stretch others.", "Stability away from Γ wasn't calculated.", "The remaining notes are on the crystal's structure and ground state.", "The gap of an oxide of Zn, Cd, In or tetravalent Sn in r²SCAN is often half the real one."], "caution": "Some of these results are doubtful; see the notes after them.", "values": {"lines_allowed_by_symmetry": 33, "strongest_line_cm-1": 359, "strongest_line_percent_of_area": 25, "strongest_line_efficiency_1e-9_per_cm_per_sr": 31, "total_efficiency_1e-9_per_cm_per_sr": 120, "lines": [{"frequency_cm-1": 116, "symmetry": "A2", "area_percent_of_strongest": 5, "kinetic_energy_and_motion": "Zn 84%"}, {"frequency_cm-1": 118, "symmetry": "A1", "area_percent_of_strongest": 15, "kinetic_energy_and_motion": "Zn 82%"}, {"frequency_cm-1": 147, "symmetry": "B1", "area_percent_of_strongest": "<1", "kinetic_energy_and_motion": "Zn 96%"}, {"frequency_cm-1": 153, "symmetry": "A2", "area_percent_of_strongest": "<1", "kinetic_energy_and_motion": "Zn 94%"}, {"frequency_cm-1": 174, "symmetry": "B2", "area_percent_of_strongest": 1, "kinetic_energy_and_motion": "Zn 85%"}, {"frequency_cm-1": 179, "symmetry": "A2", "area_percent_of_strongest": 2, "kinetic_energy_and_motion": "Zn 92%"}, {"frequency_cm-1": 193, "symmetry": "B2", "area_percent_of_strongest": "<1", "kinetic_energy_and_motion": "Zn 90%"}, {"frequency_cm-1": 198, "symmetry": "A1", "area_percent_of_strongest": 22, "kinetic_energy_and_motion": "Zn 82%"}, {"frequency_cm-1": 204, "symmetry": "B1", "area_percent_of_strongest": "<1", "kinetic_energy_and_motion": "Zn 97%"}, {"frequency_cm-1": 248, "symmetry": "A1", "area_percent_of_strongest": 50, "kinetic_energy_and_motion": "Zn 44%, Al 30%"}, {"frequency_cm-1": 304, "symmetry": "B2", "area_percent_of_strongest": 1, "kinetic_energy_and_motion": "Zn 41%, Al 31%, O 18%"}, {"frequency_cm-1": 315, "symmetry": "B1", "area_percent_of_strongest": 1, "kinetic_energy_and_motion": "Al 38%, Zn 32%, O 27%"}, {"frequency_cm-1": 329, "symmetry": "A2", "area_percent_of_strongest": "<1", "kinetic_energy_and_motion": "Al 48%, O 36%, Zn 16%"}, {"frequency_cm-1": 359, "symmetry": "A1", "area_percent_of_strongest": 100, "kinetic_energy_and_motion": "O 39%, Al 35%, Zn 21%"}, {"frequency_cm-1": 398, "symmetry": "A2", "area_percent_of_strongest": 1, "kinetic_energy_and_motion": "O 91%"}, {"frequency_cm-1": 403, "symmetry": "A1", "area_percent_of_strongest": 6, "kinetic_energy_and_motion": "O 70%, Al 23%"}, {"frequency_cm-1": 405, "symmetry": "B1", "area_percent_of_strongest": 3, "kinetic_energy_and_motion": "O 96%"}, {"frequency_cm-1": 414, "symmetry": "B2", "area_percent_of_strongest": 2, "kinetic_energy_and_motion": "O 59%, Al 23%"}, {"frequency_cm-1": 453, "symmetry": "B2", "area_percent_of_strongest": 4, "kinetic_energy_and_motion": "O 67%, Al 20%"}, {"frequency_cm-1": 455, "symmetry": "B1", "area_percent_of_strongest": 2, "kinetic_energy_and_motion": "O 91%"}, {"frequency_cm-1": 464, "symmetry": "A2", "area_percent_of_strongest": 12, "kinetic_energy_and_motion": "O 92%"}, {"frequency_cm-1": 476, "symmetry": "A1", "area_percent_of_strongest": 45, "kinetic_energy_and_motion": "O 71%, Al 27%"}, {"frequency_cm-1": 493, "symmetry": "B2", "area_percent_of_strongest": 2, "kinetic_energy_and_motion": "O 54%, Al 40%"}, {"frequency_cm-1": 564, "symmetry": "A2", "area_percent_of_strongest": 43, "kinetic_energy_and_motion": "N 79%"}, {"frequency_cm-1": 598, "symmetry": "B1", "area_percent_of_strongest": 7, "kinetic_energy_and_motion": "N 70%, Al 21%"}, {"frequency_cm-1": 619, "symmetry": "B2", "area_percent_of_strongest": 4, "kinetic_energy_and_motion": "O 76%, Al 21%; stretches Al–O"}, {"frequency_cm-1": 632, "symmetry": "A2", "area_percent_of_strongest": 3, "kinetic_energy_and_motion": "O 56%, Al 33%; stretches Al–O"}, {"frequency_cm-1": 641, "symmetry": "B1", "area_percent_of_strongest": 3, "kinetic_energy_and_motion": "O 61%, Al 20%, N 17%; stretches Al–O"}, {"frequency_cm-1": 645, "symmetry": "A1", "area_percent_of_strongest": 7, "kinetic_energy_and_motion": "O 67%, N 20%; stretches Al–O"}, {"frequency_cm-1": 659, "symmetry": "A1", "area_percent_of_strongest": 17, "kinetic_energy_and_motion": "N 66%, Al 21%; stretches Al–N"}, {"frequency_cm-1": 717, "symmetry": "B2", "area_percent_of_strongest": 11, "kinetic_energy_and_motion": "N 69%, Al 26%; stretches Al–N"}, {"frequency_cm-1": 778, "symmetry": "B2", "area_percent_of_strongest": 6, "kinetic_energy_and_motion": "N 86%; stretches Al–N"}, {"frequency_cm-1": 782, "symmetry": "A1", "area_percent_of_strongest": 20, "kinetic_energy_and_motion": "N 74%, Al 25%; stretches Al–N"}], "optical_modes_by_where_symmetry_allows_them": {"Raman": "8A2", "Raman and infrared": "9A1 + 7B1 + 9B2"}, "mean_electronic_permittivity": 4.13}, "structure": {"cell": {"a": 9.463, "b": 5.531, "c": 5.169}, "sites": [["Zn", "8b", 0.1594, 0.1751, 0], ["Al", "4a", 0, 0.3406, 0.4963], ["O", "8b", 0.1551, 0.1761, 0.6045], ["N", "4a", 0, 0.3548, 0.1405]], "relaxed_in": "r²SCAN", "starting_structure": "a calculated one from the Alexandria database"}, "ground_state": {"method": "r²SCAN", "program": "dft", "energy_above_hull_meV_per_atom": 10, "magnetic_order": "none"}, "notes_on_the_results": {"notes": ["In the vibration at 359 cm⁻¹, with the largest move of an atom taken as 0.1 Å, the first-order changes of length include +0.02 to +0.03 Å for Al–N (1.84 Å long), +0.06 Å for Zn–N (1.95 Å long) and −0.12 to +0.04 Å for Zn–O (2.01 to 2.04 Å long, and changing most at 2.02).", "With a least direct gap of only 2.30 eV in r²SCAN, the Raman strengths are rough, and in our test a gap of 1.2 eV gave ZnO the wrong strongest line. They grow fast as a gap narrows, so any error in the gap shows in them, and a laser of 2.33 eV that is near the real gap, or above it, gives other strengths, by resonance.", "Polar modes are given at their transverse frequencies, with only the Raman area that is scattered within about 15 cm⁻¹ of those. Their longitudinal and oblique waves scatter at other frequencies, up to 852 cm⁻¹, and are left out of the lines, the total and the shares."]}, "run_times": {"this_property": ["r²SCAN DFPT Γ-point phonons, permittivity and Born charges with their ground state (12 atoms, 120 k-points, further k-points of its own for the field's response): 38 s on 16 vCPUs (AMD EPYC).", "r²SCAN DFPT Raman tensors and χ⁽²⁾ with their ground state (12 atoms, 5×5×5 k-mesh, 8×8×8 k-mesh for the density and further k-points of its own for the field's response): 1.7 min on 16 vCPUs (AMD EPYC).", "Together these used 37 vCPU-minutes."]}}